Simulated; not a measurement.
{"formula": "Eu2GeS4", "space_group": "P2_1", "property": "piezoelectric response", "method": {"name": "r²SCAN, from the Berry phases and stresses of strained cells, the Born charges and the vibrations at Γ, at 0 K, with those charges from Berry phases, and with the electronic permittivity in HSE06, in its magnetic order", "program": "dft", "known_error": "In our tests of r²SCAN on three crystals like wurtzite, d₃₃ was 2 to 20% from the measured one, and a soft crystal's coefficients, or those whose electrons' and atoms' parts largely cancel, can be much further off; none of those tests was on a magnet."}, "notes": ["The coefficients are the independent ones of one domain, in Voigt's notation, with x along a and y in the plane of a and b. e is for a held strain, and d for a free crystal. Both change sign in the inverted crystal.", "The remaining notes are on the crystal's structure and ground state.", "r²SCAN can make the volume of a compound of divalent Eu 5% too small.", "r²SCAN puts europium's filled 4f states too high, so the real gap may be much wider than r²SCAN's.", "r²SCAN can choose the wrong magnetic order, or give one to a crystal that really has none."], "structure": {"cell": {"a": 6.646, "b": 6.793, "c": 8.025, "beta": 107.98}, "sites": [["Eu", "2a", 0.2161, 0, 0.0519], ["Eu", "2a", 0.2605, 0.9899, 0.5655], ["Ge", "2a", 0.2344, 0.53, 0.8035], ["S", "2a", 0.011, 0.2647, 0.264], ["S", "2a", 0.0302, 0.2644, 0.7487], ["S", "2a", 0.4155, 0.5763, 0.0826], ["S", "2a", 0.4298, 0.5639, 0.6256]], "relaxed_in": "r²SCAN", "starting_structure": "a calculated one from the Materials Project"}, "values": {"largest_longitudinal_e_C_per_m2": 0.69, "largest_longitudinal_d_pC_per_N": 13.9, "largest_shear_d_pC_per_N": 13.1, "size_of_hydrostatic_d_pC_per_N": 8.1, "largest_longitudinal_g_mV_m_per_N": 118, "largest_thickness_coupling_k2_percent": 7.1, "largest_shear_thickness_coupling_k2_percent": 3.7, "largest_clamped_film_e31f_C_per_m2": 0.29, "largest_harvesting_figure_GPa": 0.72, "e_C_per_m2": {"e14": 0.01, "e16": -0.06, "e21": -0.05, "e22": -0.69, "e23": 0.05, "e25": 0.01, "e34": -0.04, "e36": -0.01}, "d_pC_per_N": {"d14": 0.2, "d16": -3.1, "d21": 2.3, "d22": -13.9, "d23": 3.5, "d25": 1.0, "d34": -2.0, "d36": -0.9}, "elastic_constants_GPa": {"C11": 72.3, "C12": 21.4, "C13": 27.3, "C22": 58.5, "C23": 20.0, "C33": 75.2, "C44": 21.1, "C55": 27.4, "C66": 18.5, "C15": -11.1, "C25": 0.2, "C35": 3.1, "C46": -1.7}}, "ground_state": {"method": "r²SCAN", "program": "dft", "energy_above_hull_meV_per_atom": 0, "magnetic_order": "ferromagnetic"}, "notes_on_the_results": {"notes": ["Perturbation theory here doesn't take r²SCAN with spin, so the electronic permittivity, on which k² and g rest in part, is HSE06's. In our tests HSE06's electronic permittivity was 5% below the measured one in MnO, but 20 and 51% above it in two compounds of Eu.", "The longitudinal e is largest in size along b, at −0.69 C/m². Of that, +0.14 comes from the electrons with the atoms held, and −0.83 from the atoms' shifts.", "A plate's most nearly longitudinal thickness vibration has a coupling k² of up to 7.1%, with the plate's normal along b. Along it, the static permittivity with the cell held is 12.2, and the stiffness against stretching is 58 GPa. A shear thickness vibration's k² is up to 3.7%, with the normal along (x, y, z) = (0.17, 0.79, 0.59). Its motion is along (x, y, z) = (0.16, −0.67, 0.73), with an e of 0.30 C/m² in size and a stiffness at zero field of 23.5 GPa. The static permittivity along that normal is 11.7.", "In a film that its substrate holds in the plane, the transverse coefficient e₃₁,f, which is the charge on its faces for a stretch in the plane, is up to 0.29 C/m² in size, with the film's normal along b. With that normal, e₃₁,f is +0.29 C/m² for a stretch along (x, y, z) = (0.16, 0.00, 0.99), against +0.20 for one across that. Of the +0.29, −0.17 comes from the electrons with the atoms held, and +0.46 from the atoms' shifts, to which the vibration at 83 cm⁻¹ (45% S, 40% Eu and 16% Ge, by kinetic energy) gives +0.29. The harvesting figure e₃₁,f²/ε is up to 0.72 GPa, with the normal along b, where the film's relative permittivity is 13.1.", "In size, the largest longitudinal d is 13.9 pC/N, along b. The largest voltage coefficient g of a plate with electrodes on its faces, which is d over the free crystal's permittivity, both along its normal, is 118 mV m/N, along b. The largest shear coefficient of any cut is 13.1 pC/N in size, with the field along (x, y, z) = (0.18, 0.80, 0.57), and the shear in a plane that contains the field. The hydrostatic coefficient, which is the polarisation that an equal pressure on all sides gives, is 8.1 pC/N in size. For a field along the polar axis, in whichever sense gives the larger result, the least of the three principal strain coefficients is −3.7 pC/N.", "For comparison, the crystal was relaxed again and calculated wholly in PBEsol, with a U of 8.8 eV on Eu. Its volume there is 2.0% smaller. Its gap on the k-mesh is then 2.28 eV. That gives a largest longitudinal e of 0.88 C/m² and d of 18.9 pC/N. That relaxation, and any run in PBEsol with phonons or Berry phases, count in this record's times, but not in its values."]}, "run_times": {"this_property": ["r²SCAN finite-difference Γ-point phonons with their ground state (14 atoms, 120 k-points, spin-polarised): 18 min on 16 vCPUs (AMD EPYC).", "r²SCAN single point with Berry-phase polarisation, 52 runs (14 atoms, spin-polarised): from 34 s to 2.5 min (both of those: 180 k-points) on 16 vCPUs (AMD EPYC), summing to 56 min.", "HSE06 single point (14 atoms, 24 k-points, spin-polarised): 82 s on 16 vCPUs (AMD EPYC).", "HSE06 DFPT permittivity and Born charges with their ground state (14 atoms, 24 k-points, further k-points of its own for the field's response, spin-polarised): 11 min on 32 vCPUs (Intel Xeon).", "PBEsol+U single point (14 atoms, 24 k-points, spin-polarised): 18 s on 4 vCPUs (AMD EPYC).", "PBEsol+U single point (14 atoms, 120 k-points, spin-polarised): 21 s on 16 vCPUs (AMD EPYC).", "PBEsol+U relaxation (14 atoms, 24 k-points, spin-polarised, 6 steps): 15 s on 16 vCPUs (AMD EPYC).", "PBEsol+U single point with band energies, 3 runs (14 atoms, 120 k-points, spin-polarised): from 28 s (bands at 22 k-points) to 40 s (bands at 87 k-points) on 16 vCPUs (AMD EPYC), summing to 97 s.", "PBEsol+U DFPT Γ-point phonons, permittivity and Born charges with their ground state (14 atoms, 48 k-points, further k-points of its own for the field's response, spin-polarised): 2.5 min on 16 vCPUs (AMD EPYC).", "PBEsol+U single point with Berry-phase polarisation, 9 runs (14 atoms, 48 k-points, spin-polarised): 31 to 51 s each on 4 vCPUs (AMD EPYC), summing to 5.9 min.", "Together these used 28 vCPU-hours."]}}